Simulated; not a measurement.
{"formula": "RbNbOBr2Cl2", "space_group": "C2", "property": "Bader charges", "method": {"name": "r²SCAN+rVV10, with Bader's analysis of the density", "program": "our DFT code", "known_error": "In our tests on over 100 crystals, our DFT code's and VASP's mean charges of an element differed by 0.01 e in the median, and by about 0.3 e at most, in perchlorates, where our DFT code's match a calculation with all the electrons."}, "notes": ["A Bader charge is not an oxidation state: in a salt it's usually smaller, and in an alloy it also counts how the atoms share the space.", "Our own script averages the atoms' charges, and gives any maximum of the density on a bond between two like atoms of a non-metal or metalloid to those atoms.", "The remaining notes are on the crystal's structure and ground state.", "The gap of a halide in r²SCAN+rVV10 is typically 25 to 35% too narrow, by our tests."], "caution": "The crystal's structure or ground state is in some doubt; see the notes after the results.", "structure": {"cell": {"a": 12.51, "b": 4.024, "c": 7.73, "beta": 109.05}, "sites": [["Rb", "2a", 0, 0, 0], ["Nb", "2b", 0, 0.4329, 0.5], ["O", "2b", 0, 0.9969, 0.5], ["Br", "4c", 0.1583, 0.5062, 0.8062], ["Cl", "4c", 0.1351, 0.5052, 0.3449]], "relaxed_in": "r²SCAN+rVV10", "starting_structure": "a calculated one from the Open Quantum Materials Database"}, "values": {"mean_charges_e": {"Rb": 0.86, "Nb": 2.51, "O": -1.03, "Br": -0.56, "Cl": -0.61}, "mean_basin_volumes_Å3": {"Rb": 26.5, "Nb": 10.9, "O": 15.2, "Br": 35.5, "Cl": 30.1}}, "ground_state": {"method": "r²SCAN+rVV10", "program": "our DFT code", "energy_above_hull_meV_per_atom": 3, "magnetic_order": "none"}, "notes_on_the_results": {"notes": ["The remaining notes are on the crystal's structure and ground state.", "The crystal's strongest bonds, judged by their lengths, formed layers before its relaxation, and now form a three-dimensional network."]}, "run_times": {"this_property": ["Our DFT code, r²SCAN+rVV10 single point with Bader charges (7 atoms, 225 k-points): 44 s on 4 vCPUs (Intel Xeon)."]}}